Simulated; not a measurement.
{"material": "amorphous TiO₂ on monolayer WSe₂", "family": "amorphous insulators on monolayer channels", "design": {"channel": "WSe2", "host": "Ti", "guest": null, "share": 0.5, "nitrogen": 0}, "what": "one periodic stack of amorphous TiO₂ and monolayer WSe₂, with two interfaces", "formula": "Ti41W12H8O86Se24", "method": "A stack is periodic, with one perfect trigonal prismatic sheet of 12 formula units between the two faces of a film of the insulator. The film was melted and quenched alone by the learned potential PET-MAD, with every mass set to 25 u, and four hydrogens on each face, which extra anions balance (two H₂O in an oxide). Restraints kept it within 21 Å, the anions apart, and each hydrogen on an anion near its face. That potential, with D3's dispersion, laid the sheet on the film and set the stack's height. Then r²SCAN+rVV10 relaxed its atoms for up to about eight steps at Γ, and r²SCAN at one other k-point lined up the sheet and the film's middle by the potentials at their atoms. The insulator's edges are medians over 6 cells of the glass alone, which PET-MAD quenched and r²SCAN relaxed. They are from PBE0 with 1/ε∞ of exact exchange, in one snapshot of PET-MAD's zero-point and 300 K vibrations. The sheet is cut from the 2H crystal, as r²SCAN+rVV10 relaxes that. Its edges are the free sheet's in HSE06, each moved as spin–orbit coupling moves r²SCAN's. The code is our DFT code, but for the crystal, the spin–orbit shifts and the glass's ε∞, which are VASP's.", "check_against_measurements": {"summary": "This method failed its check, against 20 barriers for holes by photoemission on MoS₂ and WS₂ of one or more layers. A change of insulator was 1.31 eV off (root mean square), where 0.5 was allowed and predicting no change gives 1.28. The values were 1.0 eV off, and the worst, one each of TiO₂ and ZnO, 2.5 eV. Three changes of channel on silica were 0.95 eV off, against 0.57. Six conduction edges by internal photoemission were from 0.4 eV too low to 1.4 eV too high. These figures are from before hydrogen was tethered to the anions in the melt. The channel's gap, which the barrier for electrons subtracts, is unchecked, as are the density, the permittivity and the bonds.", "properties": {}}, "caveats": ["The barriers rest on the dipoles of the film's faces, which the potential and the assumed amount of hydrogen set, and the standard errors leave that out. The potential feels no long-range field, and nothing keeps a film unpolarised. So a stack's barriers are for the film's middle, between faces whose own can differ by 2 eV. An insulator that is grown on a sheet may meet it quite differently, and its screening of the sheet's gap isn't included.", "A stack has a gap if r²SCAN gives it over 0.3 eV at its one k-point. The others are averaged in, and the mean is unsound if they are the majority.", "By our own rule, a cell is partly crystallised if its cations' strongest Bragg peak is over half a perfect crystal's. Glassy ones have 0.15 to 0.4 of it, and some lie between.", "The hybrid's gaps of these glasses can miss those of real films by about 2 eV either way. Silica's is 9.9 eV against a measured 8.9 (Afanas'ev and Stesmans, 2000).", "The quick quench leaves defects in some films, such as molecules of water, or silicon with under four anions."], "this_stack": {"electron_barrier_ev": -0.465, "hole_barrier_ev": 3.362, "r2scan_gap_at_one_k_point_ev": 0.992}, "mean_of_all_stacks": {"electron_barrier_ev": -0.404, "hole_barrier_ev": 3.302, "percent_with_a_gap": 100.0}, "partly_crystallised": false, "strongest_bragg_peak_of_the_cations": 0.384, "closest_pair_across_without_hydrogen": {"atoms": "Se–O", "angstrom": 2.96}, "hydrogens_on_no_anion": 0, "oxygens_with_two_or_more_hydrogens": 0, "quench_ps": 14.4, "structure_from_learned_potential": {"lattice_angstrom": [[11.424, 0.0, 0.0], [-5.712, 9.894, 0.0], [0.0, 0.0, 24.124]], "sites_fractional": [["W", 0.1519, 0.6729, 0.0711], ["Se", 0.8183, 0.3397, 0.0014], ["Se", 0.8179, 0.3388, 0.1391], ["W", 0.3184, 0.0056, 0.0707], ["Se", 0.9855, 0.6719, 0.0019], ["Se", 0.9848, 0.6719, 0.1398], ["W", 0.1516, 0.1722, 0.0708], ["Se", 0.8188, 0.8389, 0.0022], ["Se", 0.8198, 0.8394, 0.1383], ["W", 0.3174, 0.504, 0.0716], ["Se", 0.9858, 0.1729, 0.0013], ["Se", 0.9845, 0.1726, 0.1396], ["W", 0.485, 0.8407, 0.0708], ["Se", 0.1528, 0.5061, 0.0024], ["Se", 0.1509, 0.5051, 0.1397], ["W", 0.4846, 0.3386, 0.0711], ["Se", 0.1522, 0.0058, 0.0016], ["Se", 0.1521, 0.0056, 0.1398], ["W", 0.6519, 0.671, 0.071], ["Se", 0.3184, 0.339, 0.002], ["Se", 0.3179, 0.3381, 0.1403], ["W", 0.8189, 0.0075, 0.0701], ["Se", 0.4837, 0.6712, 0.0035], ["Se", 0.486, 0.6732, 0.1392], ["W", 0.6508, 0.1729, 0.0697], ["Se", 0.3184, 0.8389, 0.0019], ["Se", 0.3187, 0.8394, 0.14], ["W", 0.8177, 0.5059, 0.0708], ["Se", 0.4838, 0.1724, 0.0012], ["Se", 0.4854, 0.1722, 0.1396], ["W", 0.9867, 0.8389, 0.0706], ["Se", 0.6505, 0.5051, 0.0022], ["Se", 0.6516, 0.5055, 0.1403], ["W", 0.9851, 0.3387, 0.0704], ["Se", 0.6514, 0.0054, 0.0011], ["Se", 0.6522, 0.0085, 0.1382], ["O", 0.5758, 0.609, 0.2759], ["O", 0.7188, 0.2586, 0.3834], ["O", 0.6173, 0.63, 0.593], ["Ti", 0.0782, 0.3116, 0.625], ["O", 0.972, 0.2252, 0.693], ["Ti", 0.4611, 0.8562, 0.7429], ["O", 0.8487, 0.9693, 0.747], ["O", 0.6654, 0.0844, 0.5433], ["O", 0.718, 0.7301, 0.3919], ["Ti", 0.4785, 0.4667, 0.7462], ["O", 0.2493, 0.6531, 0.3695], ["O", 0.1341, 0.6945, 0.8396], ["O", 0.9353, 0.2244, 0.4929], ["O", 0.744, 0.4471, 0.5862], ["O", 0.545, 0.5385, 0.8138], ["O", 0.3564, 0.6292, 0.6457], ["Ti", 0.5365, 0.7386, 0.2778], ["O", 0.4796, 0.3509, 0.4205], ["Ti", 0.8361, 0.6553, 0.3651], ["Ti", 0.887, 0.0162, 0.6756], ["Ti", 0.3396, 0.9916, 0.4553], ["Ti", 0.9969, 0.4133, 0.5129], ["Ti", 0.5736, 0.7293, 0.6479], ["O", 0.4505, 0.5838, 0.4095], ["Ti", 0.775, 0.7752, 0.5607], ["O", 0.118, 0.0775, 0.794], ["O", 0.3219, 0.12, 0.6538], ["Ti", 0.7423, 0.658, 0.8392], ["O", 0.0863, 0.4555, 0.7687], ["O", 0.7802, 0.8505, 0.6366], ["Ti", 0.1419, 0.7013, 0.42], ["Ti", 0.0967, 0.9797, 0.3981], ["O", 0.1502, 0.9461, 0.5946], ["O", 0.1413, 0.4278, 0.5594], ["O", 0.5599, 0.6242, 0.7019], ["Ti", 0.1337, 0.2863, 0.3704], ["O", 0.57, 0.1953, 0.7356], ["O", 0.0668, 0.0516, 0.6806], ["O", 0.3973, 0.9711, 0.528], ["O", 0.7993, 0.1885, 0.7792], ["O", 0.909, 0.0992, 0.8598], ["Ti", 0.3345, 0.2855, 0.47], ["O", 0.4287, 0.952, 0.6735], ["O", 0.5937, 0.884, 0.6906], ["Ti", 0.5922, 0.0083, 0.6268], ["O", 0.5869, 0.1818, 0.6226], ["O", 0.9506, 0.9239, 0.4426], ["O", 0.2033, 0.9328, 0.7254], ["O", 0.9902, 0.6406, 0.3841], ["O", 0.775, 0.0731, 0.6318], ["O", 0.9072, 0.7388, 0.5625], ["Ti", 0.2608, 0.9257, 0.6564], ["O", 0.8064, 0.9415, 0.5263], ["Ti", 0.1844, 0.1326, 0.603], ["O", 0.5691, 0.8287, 0.4635], ["O", 0.028, 0.5733, 0.5641], ["O", 0.3565, 0.6672, 0.257], ["O", 0.2013, 0.8926, 0.3952], ["Ti", 0.5054, 0.2529, 0.6768], ["O", 0.2839, 0.5457, 0.8605], ["O", 0.8723, 0.835, 0.85], ["O", 0.2475, 0.0957, 0.4508], ["O", 0.8492, 0.4468, 0.7862], ["O", 0.7188, 0.5089, 0.4194], ["O", 0.3275, 0.6846, 0.5338], ["O", 0.9753, 0.2824, 0.3797], ["Ti", 0.4637, 0.8578, 0.5164], ["O", 0.269, 0.2117, 0.5438], ["Ti", 0.6855, 0.2625, 0.5532], ["O", 0.3203, 0.4708, 0.7424], ["O", 0.661, 0.2552, 0.8602], ["O", 0.1145, 0.1218, 0.3563], ["Ti", 0.2257, 0.6112, 0.5918], ["O", 0.6694, 0.8836, 0.2408], ["Ti", 0.826, 0.205, 0.4212], ["Ti", 0.2408, 0.5544, 0.7113], ["O", 0.3557, 0.8255, 0.4443], ["Ti", 0.8996, 0.482, 0.6224], ["O", 0.802, 0.655, 0.7694], ["Ti", 0.9369, 0.9927, 0.8129], ["Ti", 0.6358, 0.3135, 0.4322], ["O", 0.4755, 0.8097, 0.8908], ["O", 0.2838, 0.7174, 0.7397], ["Ti", 0.5751, 0.4528, 0.5656], ["Ti", 0.5811, 0.5553, 0.439], ["O", 0.541, 0.8506, 0.5878], ["Ti", 0.8026, 0.5276, 0.7265], ["O", 0.7876, 0.5541, 0.88], ["Ti", 0.2121, 0.5673, 0.3012], ["O", 0.9741, 0.8477, 0.3406], ["O", 0.7768, 0.584, 0.3036], ["O", 0.9164, 0.6172, 0.6689], ["O", 0.976, 0.4273, 0.8813], ["O", 0.1289, 0.7906, 0.4902], ["O", 0.5326, 0.8147, 0.3443], ["O", 0.095, 0.4805, 0.6585], ["Ti", 0.4663, 0.6691, 0.8514], ["Ti", 0.0813, 0.7743, 0.5593], ["O", 0.4726, 0.4626, 0.507], ["O", 0.2033, 0.7617, 0.6167], ["Ti", 0.1263, 0.5334, 0.8394], ["Ti", 0.8167, 0.418, 0.86], ["Ti", 0.8424, 0.106, 0.5513], ["Ti", 0.9191, 0.3239, 0.7351], ["O", 0.2205, 0.3266, 0.4377], ["O", 0.826, 0.3709, 0.6872], ["O", 0.0058, 0.1346, 0.5915], ["O", 0.3784, 0.2672, 0.7365], ["O", 0.8777, 0.3144, 0.5824], ["O", 0.2082, 0.4085, 0.3147], ["O", 0.6206, 0.4344, 0.7104], ["O", 0.4818, 0.36, 0.6212], ["Ti", 0.6284, 0.1556, 0.7957], ["Ti", 0.2087, 0.0981, 0.7305], ["O", 0.7761, 0.0284, 0.4162], ["Ti", 0.7685, 0.8706, 0.4431], ["O", 0.5697, 0.3023, 0.5169], ["O", 0.7888, 0.325, 0.4811], ["O", 0.2195, 0.3024, 0.6411], ["O", 0.5063, 0.7526, 0.7871], ["O", 0.5005, 0.9776, 0.7994], ["O", 0.0601, 0.5494, 0.2704], ["O", 0.6996, 0.696, 0.4925], ["O", 0.494, 0.124, 0.4328], ["O", 0.6274, 0.6948, 0.8918], ["Ti", 0.4396, 0.7376, 0.4049], ["O", 0.0801, 0.5308, 0.4606], ["H", 0.6528, 0.5917, 0.2854], ["H", 0.9799, 0.5399, 0.2881], ["H", 0.739, 0.8763, 0.2211], ["H", 0.9379, 0.8892, 0.3166], ["H", 0.882, 0.1607, 0.8448], ["H", 0.1654, 0.7591, 0.8096], ["H", 0.6747, 0.7805, 0.9109], ["H", 0.4794, 0.8828, 0.8689]]}, "structure_after_r2scan": {"lattice_angstrom": [[11.424, 0.0, 0.0], [-5.712, 9.894, 0.0], [0.0, 0.0, 24.124]], "sites_fractional": [["W", 0.1446, 0.7114, 0.0656], ["Se", 0.8107, 0.3793, 0.9957], ["Se", 0.8107, 0.3777, 0.134], ["W", 0.3107, 0.0441, 0.0654], ["Se", 0.9784, 0.7116, 0.9959], ["Se", 0.9779, 0.7113, 0.135], ["W", 0.1435, 0.211, 0.0655], ["Se", 0.8106, 0.8783, 0.997], ["Se", 0.8121, 0.8799, 0.1344], ["W", 0.3093, 0.5426, 0.0664], ["Se", 0.9778, 0.2121, 0.9958], ["Se", 0.9772, 0.2124, 0.1347], ["W", 0.4777, 0.8791, 0.0657], ["Se", 0.1459, 0.5457, 0.9963], ["Se", 0.1433, 0.5442, 0.135], ["W", 0.4772, 0.3776, 0.0662], ["Se", 0.1441, 0.0445, 0.9961], ["Se", 0.1445, 0.0445, 0.1346], ["W", 0.6451, 0.71, 0.0666], ["Se", 0.3109, 0.3777, 0.9965], ["Se", 0.3098, 0.3764, 0.1356], ["W", 0.8105, 0.0465, 0.0651], ["Se", 0.4773, 0.7094, 0.9989], ["Se", 0.4775, 0.7106, 0.1345], ["W", 0.6435, 0.2113, 0.0644], ["Se", 0.3111, 0.8776, 0.996], ["Se", 0.3109, 0.8779, 0.1351], ["W", 0.8112, 0.5456, 0.0655], ["Se", 0.476, 0.2116, 0.996], ["Se", 0.478, 0.2104, 0.1346], ["W", 0.9783, 0.8777, 0.0654], ["Se", 0.6431, 0.5435, 0.9972], ["Se", 0.6449, 0.5437, 0.1358], ["W", 0.9782, 0.3787, 0.0649], ["Se", 0.6431, 0.0439, 0.9953], ["Se", 0.6444, 0.0473, 0.1341], ["O", 0.5974, 0.6354, 0.2717], ["O", 0.7262, 0.2516, 0.3851], ["O", 0.6191, 0.6198, 0.5937], ["Ti", 0.0809, 0.3003, 0.6263], ["O", 0.9743, 0.2131, 0.694], ["Ti", 0.4612, 0.8435, 0.7434], ["O", 0.8482, 0.9577, 0.7488], ["O", 0.6682, 0.0736, 0.5438], ["O", 0.7202, 0.7193, 0.3931], ["Ti", 0.4797, 0.4564, 0.7477], ["O", 0.251, 0.6415, 0.3712], ["O", 0.1179, 0.6668, 0.8421], ["O", 0.9379, 0.2126, 0.4939], ["O", 0.747, 0.4352, 0.5886], ["O", 0.547, 0.5263, 0.8149], ["O", 0.3579, 0.6179, 0.6471], ["Ti", 0.5346, 0.7472, 0.2736], ["O", 0.482, 0.3397, 0.4223], ["Ti", 0.8393, 0.6488, 0.3665], ["Ti", 0.8873, 0.0039, 0.6779], ["Ti", 0.3445, 0.9818, 0.456], ["Ti", 0.9989, 0.4027, 0.5142], ["Ti", 0.574, 0.7167, 0.6487], ["O", 0.4527, 0.5714, 0.4103], ["Ti", 0.7774, 0.7644, 0.5615], ["O", 0.1168, 0.0695, 0.7959], ["O", 0.3226, 0.1074, 0.6545], ["Ti", 0.741, 0.6453, 0.8399], ["O", 0.0841, 0.4415, 0.7696], ["O", 0.7821, 0.8401, 0.637], ["Ti", 0.1453, 0.6905, 0.4214], ["Ti", 0.1007, 0.9711, 0.3994], ["O", 0.1495, 0.9333, 0.5964], ["O", 0.1433, 0.4164, 0.5608], ["O", 0.5618, 0.6119, 0.7026], ["Ti", 0.1414, 0.2768, 0.3711], ["O", 0.5666, 0.1814, 0.7371], ["O", 0.068, 0.0399, 0.6814], ["O", 0.3997, 0.9594, 0.5286], ["O", 0.7919, 0.1647, 0.7767], ["O", 0.9072, 0.0804, 0.8675], ["Ti", 0.3365, 0.2744, 0.4718], ["O", 0.4294, 0.9411, 0.6744], ["O", 0.5947, 0.8724, 0.6909], ["Ti", 0.5937, 0.9964, 0.6279], ["O", 0.5889, 0.1694, 0.6233], ["O", 0.9536, 0.911, 0.4433], ["O", 0.204, 0.9227, 0.7273], ["O", 0.9924, 0.6311, 0.3872], ["O", 0.7762, 0.0606, 0.6329], ["O", 0.9075, 0.724, 0.5632], ["Ti", 0.2613, 0.9145, 0.6581], ["O", 0.8089, 0.93, 0.5267], ["Ti", 0.1866, 0.1203, 0.6046], ["O", 0.5722, 0.8163, 0.4635], ["O", 0.0297, 0.5616, 0.5655], ["O", 0.3507, 0.6599, 0.2586], ["O", 0.2057, 0.8837, 0.3967], ["Ti", 0.5048, 0.2412, 0.6793], ["O", 0.2832, 0.5289, 0.86], ["O", 0.8766, 0.8238, 0.8488], ["O", 0.2515, 0.0843, 0.4525], ["O", 0.8396, 0.4222, 0.7889], ["O", 0.7217, 0.4986, 0.4206], ["O", 0.3287, 0.6739, 0.5341], ["O", 0.981, 0.2704, 0.3804], ["Ti", 0.4663, 0.8459, 0.5162], ["O", 0.2711, 0.2001, 0.5453], ["Ti", 0.6883, 0.2513, 0.5555], ["O", 0.3212, 0.4609, 0.7439], ["O", 0.6596, 0.2374, 0.8627], ["O", 0.1281, 0.1154, 0.3565], ["Ti", 0.2288, 0.6002, 0.5929], ["O", 0.6473, 0.9059, 0.2391], ["Ti", 0.8321, 0.1946, 0.422], ["Ti", 0.2391, 0.5424, 0.7134], ["O", 0.3607, 0.8161, 0.4445], ["Ti", 0.9033, 0.4708, 0.6251], ["O", 0.8021, 0.6416, 0.7701], ["Ti", 0.9364, 0.9837, 0.8161], ["Ti", 0.6426, 0.3053, 0.434], ["O", 0.4583, 0.801, 0.8862], ["O", 0.2825, 0.7064, 0.7408], ["Ti", 0.5783, 0.4418, 0.5669], ["Ti", 0.5815, 0.5417, 0.4403], ["O", 0.5423, 0.8394, 0.5881], ["Ti", 0.8034, 0.5127, 0.7296], ["O", 0.7843, 0.5394, 0.8801], ["Ti", 0.2101, 0.5554, 0.3025], ["O", 0.9752, 0.8404, 0.3428], ["O", 0.7814, 0.578, 0.3052], ["O", 0.9196, 0.6038, 0.6716], ["O", 0.9701, 0.3956, 0.8803], ["O", 0.1335, 0.7785, 0.4917], ["O", 0.5354, 0.8063, 0.3446], ["O", 0.0965, 0.4704, 0.6591], ["Ti", 0.4634, 0.6623, 0.8533], ["Ti", 0.083, 0.7618, 0.5606], ["O", 0.4743, 0.4512, 0.5084], ["O", 0.2053, 0.7507, 0.6176], ["Ti", 0.1221, 0.512, 0.8421], ["Ti", 0.8133, 0.4001, 0.8642], ["Ti", 0.8449, 0.0948, 0.5523], ["Ti", 0.9166, 0.3066, 0.7374], ["O", 0.2231, 0.3169, 0.4397], ["O", 0.828, 0.3566, 0.6886], ["O", 0.0081, 0.1246, 0.5926], ["O", 0.3772, 0.2556, 0.7365], ["O", 0.8794, 0.3015, 0.5835], ["O", 0.2157, 0.4007, 0.3166], ["O", 0.6217, 0.4212, 0.7124], ["O", 0.4847, 0.3488, 0.6223], ["Ti", 0.6291, 0.143, 0.7975], ["Ti", 0.2068, 0.0862, 0.7328], ["O", 0.7796, 0.0183, 0.4171], ["Ti", 0.7702, 0.8587, 0.4436], ["O", 0.5747, 0.2945, 0.5186], ["O", 0.7929, 0.3156, 0.4829], ["O", 0.2223, 0.2908, 0.6422], ["O", 0.5051, 0.7381, 0.7868], ["O", 0.5008, 0.9652, 0.7997], ["O", 0.0564, 0.5372, 0.2744], ["O", 0.701, 0.684, 0.4935], ["O", 0.5003, 0.1153, 0.4348], ["O", 0.6309, 0.6959, 0.8892], ["Ti", 0.4421, 0.7256, 0.4042], ["O", 0.0835, 0.5201, 0.4623], ["H", 0.663, 0.6059, 0.2833], ["H", 0.9681, 0.5166, 0.2874], ["H", 0.7435, 0.9528, 0.2457], ["H", 0.0143, 0.8467, 0.3066], ["H", 0.925, 0.172, 0.8728], ["H", 0.1587, 0.7432, 0.8172], ["H", 0.6819, 0.7763, 0.9118], ["H", 0.4811, 0.8798, 0.8629]]}, "definitions": "The barrier for holes is the channel's valence edge less the insulator's, and that for electrons is the insulator's conduction edge less the channel's. By our own rule, the glass's valence edge passes over one filled level for every 20 anions, which in oxides usually puts it 0.2 to 0.7 eV under the highest, and with nitrogen can put it further. Its conduction edge passes over up to as many empty levels that are spread over fewer than ten atoms.", "run_times": ["r²SCAN and HSE06 on the channel in our DFT code, 2 runs (3 to 12 atoms): 24 to 45 s each on 16 vCPUs (AMD EPYC, Intel Xeon).", "melt, quench and vibrations of the glass with PET-MAD, 6 runs (105 atoms): 1,273 to 3,228 s each on 4 vCPUs (AMD EPYC, Intel Xeon).", "r²SCAN relaxation of the glass in our DFT code, 6 runs (105 atoms): 143 to 1,404 s each on 16 vCPUs (AMD EPYC, Intel Xeon).", "levels of the glass in our DFT code, once with HSE06 and twice with dielectric-dependent PBE0, 6 runs (105 atoms): 282 to 732 s each on 16 vCPUs (AMD EPYC).", "melt and quench of the film with PET-MAD, 16 runs (135 atoms): 877 to 2,241 s each on 4 vCPUs (AMD EPYC, Intel Xeon).", "relaxation of the sheet on the film with PET-MAD and D3, 16 runs (171 atoms): 391 to 597 s each on 4 vCPUs (AMD EPYC, Intel Xeon).", "r²SCAN+rVV10 relaxation of the stack in our DFT code, 16 runs (171 atoms): 78 to 307 s each on 16 vCPUs (AMD EPYC, Intel Xeon)."]}